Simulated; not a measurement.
{"formula": "CaLa3Ru", "space_group": "Pm-3m", "property": "orbital make-up of the electronic states", "method": {"name": "r²SCAN, with Löwdin's projections of the states", "program": "our DFT code", "known_error": "In our tests on 61 crystals, our DFT code and VASP agreed within 0.05 eV on a centre and 1 point on a share nine times in ten, but another choice of orbitals often changes a share by 10 to 60% of itself, and typically moves a centre by 0.1 eV, or by 0.3 for an early metal's d and 0.7 for a metal's p."}, "notes": ["Our DFT code projects the states on free atoms' orbitals, made orthogonal by Löwdin's method, and our own script averages over energy, so counts and shares are approximate.", "A shell's centre is the mean energy of the middle 80% of its filled states, over all its element's atoms, and its marks are the means around their 10% and 90% points. Its count includes its share of the bonds, so a formally empty shell has one too.", "Energies are from the Fermi level, and states are counted down to −12 eV, or −17 for La 5d. A shell may have gaps between its marks, so its centre is a mean and needn't be a level. Weight in a distant band can pull a mark far out, and the centre too.", "Densities of states are of both spins, and are converged to about 5%, except beside narrow peaks and in dips. Those at the Fermi level are averaged over about 0.1 eV, so beside a steep edge they take in its tail.", "The rest of the states lies in shells that aren't named, such as most elements' outer s, or in no orbital, as between the atoms. Most metals' empty p shells aren't projected on, so their neighbours' counts and shares take in part of that weight.", "The empty d shell of Ca is projected on for the shares, and not for the counts.", "The d shells of Ca and La are wide enough to take in part of the neighbours' states, so their weight in the filled states and at the Fermi level can be too high.", "The f shell of La is empty in the free atom, so its count is mixed in from other states, and its weight in the filled states and at the Fermi level depends much on the projection."], "values": {"filled_shells": {"La 5d": {"electrons_per_atom": 2.2, "centre_eV": -1.5, "lower_mark_eV": -2.9, "upper_mark_eV": -0.2}, "La 4f": {"electrons_per_atom": 0.2, "centre_eV": -1.59, "lower_mark_eV": -2.7, "upper_mark_eV": -0.2}, "Ru 4d": {"electrons_per_atom": 7.4, "centre_eV": -2.41, "lower_mark_eV": -2.9, "upper_mark_eV": -1.3}}, "states_at_the_fermi_level_per_eV_per_atom": 0.8, "mean_states_per_eV_per_atom_in_ranges_from_the_fermi_level": {"−1.5 to 0 eV": 0.9, "−0.3 to 0 eV": 0.87, "0 to 0.3 eV": 1.05, "0 to 1.5 eV": 1.56}, "shares_at_the_fermi_level_percent": {"La 5d": 68, "Ca 3d": 9, "La 4f": 5, "Ru 4d": 3, "the rest": 15}, "states_at_the_fermi_level_per_eV_per_atom_of_its_element": {"Ca 3d": 0.36, "La 5d": 0.9, "La 4f": 0.072, "Ru 4d": 0.13}}, "structure": {"cell": {"a": 5.656}, "sites": [["Ca", "1a", 0, 0, 0], ["La", "3c", 0, 0.5, 0.5], ["Ru", "1b", 0.5, 0.5, 0.5]], "relaxed_in": "r²SCAN", "starting_structure": "a calculated one from the Open Quantum Materials Database"}, "ground_state": {"method": "r²SCAN", "program": "our DFT code", "energy_above_hull_meV_per_atom": 37, "magnetic_order": "none"}, "notes_on_the_results": {"notes": ["Within 1.5 eV of the Fermi level the density of states, per eV and atom and averaged over about 0.1 eV, is highest (2.05) at the upper end of that range. Within 1.5 eV of the Fermi level it is lowest (0.66) at the lower end of that range."]}, "run_times": {"this_property": ["Our DFT code, r²SCAN single point with density of states, 2 runs (5 atoms, 7×7×7 k-mesh, 12×12×12 k-mesh for the density of states): 20 to 22 s each on 4 vCPUs (AMD EPYC).", "Of these, the runs added for the analysis of the shells (methods run: r²SCAN) used 80 vCPU-seconds.", "Of these, the runs added for the analysis of the Fermi level (methods run: r²SCAN) used 88 vCPU-seconds.", "A calculation may also rest on runs that weren't added for it."]}}